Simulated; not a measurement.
{"formula": "ScCoCuIn", "space_group": "F-43m", "property": "plasma frequency and Fermi velocity", "method": {"name": "r²SCAN", "program": "The DFT code and BoltzTraP2 26.3.1", "known_error": "In our tests on 28 metals, its plasma frequencies missed the measured ones by 13% in the median and were mostly too high, most of all in the magnets Fe and FeSn, at 1.7 and 2.6 times the measured."}, "notes": ["BoltzTraP2 interpolated the bands from 168 irreducible k-points. The sums over the Fermi surface are at 300 K, without spin–orbit coupling, averaged over magnetic domains. The plasma frequency is Drude's, unscreened. All electrons are taken to have one mean free path λ, which isn't calculated. Correlations that make electrons heavier are left out.", "These are the figures of the magnetic order that is given, and can change much with that order.", "The remaining notes are on the crystal's structure and ground state.", "r²SCAN puts the magnetic metals Cr, Fe and Co too low in energy beside many of their compounds, so one that has been made can seem unstable, most of all where that element is among its competing phases.", "r²SCAN can give a metal moments that are too large, or that the real one lacks, and can choose the wrong order."], "structure": {"cell": {"a": 6.35}, "sites": [["Sc", "4a", 0, 0, 0], ["Co", "4c", 0.25, 0.25, 0.25], ["Cu", "4d", 0.75, 0.75, 0.75], ["In", "4b", 0.5, 0.5, 0.5]], "relaxed_in": "r²SCAN", "starting_structure": "a calculated one from the Open Quantum Materials Database"}, "values": {"plasma_frequency_eV": 3.66, "rms_fermi_velocity_1e5_m_per_s": 4.46, "resistivity_times_mean_free_path_1e-16_ohm_m2": 17.6}, "ground_state": {"method": "r²SCAN", "program": "dft", "energy_above_hull_meV_per_atom": 46, "magnetic_order": "antiferromagnetic"}, "notes_on_the_results": {"notes": ["On their own k-mesh, these sums have 0.41 states per eV and atom at the Fermi level."]}, "run_times": {"this_property": ["r²SCAN single point with band energies, 3 runs (8 atoms, 1,728 k-points, spin-polarised): from 27 s (bands at 72 k-points) to 46 s (bands at 168 k-points) on 16 vCPUs, summing to 1.7 min.", "BoltzTraP2, band interpolation and Boltzmann transport, 2 runs (8 atoms): 9 s (10 bands, 72 irreducible k-points) and 9 s (12 bands, 168 irreducible k-points) on 4 vCPUs (Intel Xeon).", "Together these used 28 vCPU-minutes."]}}